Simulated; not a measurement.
{"film": "amorphous HfSiO₄", "gas": "O₂", "method": "Plane-wave PAW DFT in VASP 6.6.1, at Γ, in fixed periodic cells with one neutral molecule or atom of the gas. The learned potential PET-MAD-S 1.6, with D3, proposed the sites and paths, and chose the optimiser's steps. It knows no spin, so it was shown N₂ in place of O₂. The search can therefore miss places where O₂ takes an electron from the film or reacts with it. Any structure here was then relaxed on r²SCAN+rVV10's own forces, with a cutoff of 400 eV and VASP's standard PAW datasets for most non-metals. Those settings also gave the vibrations, and leave multiple bonds such as N₂'s about 1% too long. Energies are single points at those structures, with more accurate datasets and a cutoff of 600 eV, in r²SCAN+rVV10, rev-vdW-DF2, PBE0-D3(BJ) and r²SCAN. The last lacks long-range dispersion, and any of them may prefer another site or path than the first's. O₂ is held in its triplet. Energies have no zero-point or thermal term, unless they say so.", "cells": "The film is modelled by 6 periodic cells, with no surface, which were chosen from 8 for a low energy, a wide gap and few dangling bonds. First the learned potential PET-MAD-S 1.6 quenched them from the melt at a median of about 70 K/ps, with springs to keep hot anions from pairing. r²SCAN, in an earlier build of our DFT code, then aged each by keeping whichever of over 100 local disturbances lowered it, and r²SCAN+rVV10 relaxed it to zero stress. This case tried 5 of them, with their atoms relaxed again in VASP.", "check_against_measurements": "This case has no verdict of its own. r²SCAN+rVV10's medians, with zero-point energy, were compared with measurements by marks that were set beforehand. For He, Ne, H₂, O₂, Ar and N₂ in plain, melt-quenched amorphous SiO₂ they're 0.07 eV from silica glass's heats of solution on average, and five bind too strongly. That passes the mark of 0.1 eV, but is 64% of their mean size, so it shows little more than that they're small. SiO₂ of ordinary density that was built by bond switching does the same.", "known_errors": "These are in r²SCAN+rVV10, with percentages of the values' mean size. A case's cells scatter by 0.12 eV (33%) on average, as a standard deviation, so a median of five is itself rough. In cells of 22 films, nearly all of light elements, eight k-points, relaxing at the final settings, or single points in a second code (our DFT code) each moved the value by at most 0.006 eV (under 2%) on average, as did eight copies of the cell with one molecule, in the learned potential. A harder search from another seed found a site more than 0.05 eV lower in 1 of 30 cells, by 0.38 eV (57% of that one).", "film_alone": {"atoms_in_a_cell": {"Hf": 18, "O": 72, "Si": 18}, "density_g_per_cm3": 5.44, "median_gap_at_Γ_eV": {"r²SCAN+rVV10": 4.67, "rev-vdW-DF2": 4.16, "PBE0-D3(BJ)": 6.6, "r²SCAN": 4.69}}, "definitions": "A cell's energy of solution is that of moving one molecule or atom from the vacuum to the lowest site found in that cell, and is negative where it binds. The gas has to stay whole, with no new covalent bond, though it may bind to a metal's ion, and H₂O, NH₃, HF and H₂ to any cation. The potential relaxed it from dozens of starts in each cell, and r²SCAN+rVV10 from the lowest few of those. A real film also has rare sites that cells so small lack, which could hold the first of a gas more tightly. The gas's vibrations are harmonic, with the film held. One whose force constant is negative or under 0.05 eV/Å² is listed as soft, and is raised to that wherever it's used. The film's strain energy is that of its atoms as they stand, with the gas taken away, minus the relaxed film's. Two of the film's atoms count as bonded up to 0.33 Å beyond their covalent radii's sum, but not a metal to a metal, Si or Ge, nor two cations that only share an edge. A bond is listed as broken or made only if their distance also changes by more than 0.5 Å.", "cells_with_a_value": 5, "free_gas_in_r²SCAN+rVV10": {"bonds_Å": [1.224], "wavenumbers_per_cm": [1640]}, "median_energy_of_solution_eV": {"r²SCAN+rVV10": -0.35, "rev-vdW-DF2": -0.26, "PBE0-D3(BJ)": -0.22, "r²SCAN": -0.09}, "methods_with_dispersion_agree": {"on_the_sign": true, "spread_eV": 0.13, "as_a_percent_of_r²SCAN+rVV10's": 37}, "r²SCAN+rVV10's_median_with_the_gas's_zero-point_energy_eV": -0.33, "by_cell": {"cell 1": {"energy_above_the_free_gas_eV": {"r²SCAN+rVV10": -0.17, "rev-vdW-DF2": -0.04, "PBE0-D3(BJ)": -0.01, "r²SCAN": 0.11}, "r²SCAN+rVV10": {"zero-point_energy_above_the_free_gas's_eV": 0.04, "gas's_wavenumbers_per_cm": [70, 100, 130, 170, 170, 1640], "gas's_bonds_Å": [1.223], "nearest_contacts_Å": "O···O 2.74, O···O 2.76, O···O 2.79, O···O 2.84, O···O 2.87, O···O 2.92", "gas's_Bader_charge": -0.02, "gas's_share_of_its_free_spin": 0.99, "from_its_centre_to_the_untouched_film's_nearest_atom_Å": 2.65, "film's_largest_move_Å": "O 0.07", "film's_strain_energy_eV": 0.03, "film's_bonds_changed": "none", "gas's_atoms_from_its_centre_Å": "O -0.45 0.38 -0.17; O 0.45 -0.38 0.17", "film's_atoms_within_4_Å_of_that_centre": "O -1.66 -1.09 1.84; O 0.19 -0.56 -2.65; O 0.51 1.98 2.02; O 2.19 -1.74 -1.63; O -1.08 3.08 0.05; O 0.99 -0.80 3.06; Si -0.85 2.78 1.62; O 2.98 0.15 1.52; O -1.75 1.29 -2.66; O -2.47 -2.41 -0.37; O 3.06 1.56 -0.71; Si -1.09 0.03 -3.41; O 2.32 -2.62 1.01; Si -2.49 -2.40 1.27; Si 1.46 -1.49 -3.06; O -2.14 2.06 2.26; Si 2.50 -2.91 -0.57; Si 2.51 -0.25 3.02; Hf -0.55 -1.92 3.41"}}, "cell 2": {"energy_above_the_free_gas_eV": {"r²SCAN+rVV10": -0.2, "rev-vdW-DF2": -0.03, "PBE0-D3(BJ)": 0.0, "r²SCAN": 0.08}, "r²SCAN+rVV10": {"zero-point_energy_above_the_free_gas's_eV": 0.04, "gas's_wavenumbers_per_cm": [90, 90, 120, 170, 190, 1630], "gas's_bonds_Å": [1.223], "nearest_contacts_Å": "O···O 2.68, O···O 2.71, O···O 2.73, O···O 2.78, O···O 2.79, O···Hf 2.79", "gas's_Bader_charge": -0.04, "gas's_share_of_its_free_spin": 0.98, "from_its_centre_to_the_untouched_film's_nearest_atom_Å": 2.68, "film's_largest_move_Å": "O 0.09", "film's_strain_energy_eV": 0.04, "film's_bonds_changed": "none", "gas's_atoms_from_its_centre_Å": "O -0.45 -0.40 0.12; O 0.45 0.40 -0.12", "film's_atoms_within_4_Å_of_that_centre": "O -1.51 0.47 -2.19; O -0.44 0.29 2.76; O 1.58 -2.50 -0.37; O -1.16 2.44 1.34; Hf -2.31 0.87 1.76; O 3.11 -0.38 -0.45; O -2.34 -1.21 1.99; O 2.36 2.00 -1.18; O 1.87 -0.10 -2.84; O -3.35 0.66 0.13; Si 2.88 0.55 -1.77; Hf -3.28 -0.24 -1.57; Si 3.11 -1.95 -0.10; O -0.64 -3.65 0.77; O -3.00 -2.17 -0.81; Si 0.84 -3.82 0.15; O -0.23 3.88 -0.67"}}, "cell 3": {"energy_above_the_free_gas_eV": {"r²SCAN+rVV10": -0.36, "rev-vdW-DF2": -0.26, "PBE0-D3(BJ)": -0.22, "r²SCAN": -0.09}, "r²SCAN+rVV10": {"zero-point_energy_above_the_free_gas's_eV": 0.03, "gas's_wavenumbers_per_cm": [50, 80, 90, 110, 130, 1630], "gas's_bonds_Å": [1.225], "nearest_contacts_Å": "O···O 2.89, O···O 2.94, O···O 2.97, O···O 3.01, O···O 3.03, O···O 3.06", "gas's_Bader_charge": -0.02, "gas's_share_of_its_free_spin": 0.99, "from_its_centre_to_the_untouched_film's_nearest_atom_Å": 2.92, "film's_largest_move_Å": "O 0.04", "film's_strain_energy_eV": 0.01, "film's_bonds_changed": "none", "gas's_atoms_from_its_centre_Å": "O 0.53 -0.22 0.22; O -0.53 0.22 -0.22", "film's_atoms_within_4_Å_of_that_centre": "O 0.62 0.35 -2.87; O -1.43 1.64 2.22; O 0.08 -2.96 -0.99; O -2.35 -1.97 0.91; O -0.82 -1.08 2.94; O 3.04 1.21 0.76; Si -1.03 2.97 1.43; Si -1.47 -2.33 2.19; O 0.69 2.85 -2.00; O 0.53 3.32 1.22; O -3.50 0.54 -0.63; Hf -3.23 -1.43 -0.72; O -0.25 -3.28 1.65; O -2.14 -2.12 -2.16; Si 0.25 1.90 -3.24; O 1.83 1.76 2.90; Si 1.19 -1.00 -3.53; O -1.95 3.33 0.16; Si -0.78 -2.94 -2.38; O 2.44 -1.49 -2.62"}}, "cell 4": {"energy_above_the_free_gas_eV": {"r²SCAN+rVV10": -0.35, "rev-vdW-DF2": -0.27, "PBE0-D3(BJ)": -0.25, "r²SCAN": -0.12}, "r²SCAN+rVV10": {"zero-point_energy_above_the_free_gas's_eV": 0.02, "gas's_wavenumbers_per_cm": [30, 50, 50, 90, 110, 1630], "gas's_bonds_Å": [1.224], "nearest_contacts_Å": "O···O 2.94, O···O 3.05, O···O 3.12, O···O 3.16, O···Hf 3.19, O···O 3.20", "gas's_Bader_charge": -0.02, "gas's_share_of_its_free_spin": 0.99, "from_its_centre_to_the_untouched_film's_nearest_atom_Å": 3.04, "film's_largest_move_Å": "O 0.03", "film's_strain_energy_eV": 0.0, "film's_bonds_changed": "none", "gas's_atoms_from_its_centre_Å": "O -0.43 0.43 0.07; O 0.43 -0.43 -0.07", "film's_atoms_within_4_Å_of_that_centre": "O -1.57 -1.72 -1.97; O 2.94 1.41 -0.35; O -0.17 -2.08 2.57; O 2.83 -1.45 1.30; O -1.51 1.70 -2.67; O 1.10 1.31 -3.20; Hf 1.47 -2.81 1.79; Hf -2.58 -0.12 -2.59; O -3.36 1.19 -1.09; O 0.85 -3.69 0.14; O 0.60 3.73 0.27; O -3.71 -0.77 0.64; O 1.04 -0.10 3.82; Si -0.25 -1.09 3.84"}}, "cell 5": {"energy_above_the_free_gas_eV": {"r²SCAN+rVV10": -0.41, "rev-vdW-DF2": -0.31, "PBE0-D3(BJ)": -0.22, "r²SCAN": -0.14}, "r²SCAN+rVV10": {"zero-point_energy_above_the_free_gas's_eV": 0.02, "gas's_wavenumbers_per_cm": [40, 60, 90, 90, 140, 1620], "gas's_bonds_Å": [1.224], "nearest_contacts_Å": "O···Hf 2.78, O···O 2.89, O···O 2.99, O···O 3.08, O···O 3.18, O···O 3.19", "gas's_Bader_charge": -0.02, "gas's_share_of_its_free_spin": 0.99, "from_its_centre_to_the_untouched_film's_nearest_atom_Å": 3.1, "film's_largest_move_Å": "O 0.77", "film's_strain_energy_eV": 0.05, "film's_bonds_changed": {"made": {"Hf–O": 1}}, "gas's_atoms_from_its_centre_Å": "O 0.56 -0.13 0.21; O -0.56 0.13 -0.21", "film's_atoms_within_4_Å_of_that_centre": "O -0.76 -3.02 0.29; O -0.51 1.06 -2.95; Hf -1.83 -0.32 -2.64; O 1.94 1.33 -2.28; O -2.53 0.08 2.16; O -0.92 -2.20 -2.46; O 1.96 2.82 0.48; O -3.08 -1.24 -1.03; Si 0.67 -3.77 0.47; O 3.10 1.08 2.11; O 1.55 -3.19 1.66; Si 0.93 1.43 -3.53; Hf -2.14 -3.12 -1.07"}}}, "run_times": ["r²SCAN+rVV10 relaxation and vibrations of the free gas, in VASP (2 atoms): 442 s on 16 vCPUs (AMD EPYC).", "single points in r²SCAN+rVV10, then rev-vdW-DF2, then r²SCAN, then PBE0-D3(BJ), in VASP, 16 runs (2 to 110 atoms): 340 to 7,152 s each on 16 vCPUs (AMD EPYC, Intel Xeon).", "r²SCAN+rVV10 relaxation of the film alone, in VASP, 10 runs (108 atoms): 338 to 1,713 s each on 16 vCPUs (AMD EPYC, Intel Xeon).", "the search for sites and paths with the learned potential PET-MAD-S 1.6, 5 runs (110 atoms): 3,129 to 6,012 s each on 16 vCPUs (AMD EPYC).", "r²SCAN+rVV10 relaxation of the gas at a site, in VASP, 11 runs (110 atoms): 589 to 1,671 s each on 16 vCPUs (AMD EPYC, Intel Xeon).", "r²SCAN+rVV10 search for the saddle at a top, in VASP, 18 runs (110 atoms): 977 to 3,167 s each on 16 vCPUs (AMD EPYC, Intel Xeon).", "r²SCAN+rVV10 relaxations from both sides of the highest top, in VASP, 5 runs (110 atoms): 3,951 to 6,970 s each on 16 vCPUs (AMD EPYC, Intel Xeon).", "single points in r²SCAN+rVV10, in VASP, 10 runs (108 atoms): 295 to 548 s each on 16 vCPUs (AMD EPYC, Intel Xeon).", "r²SCAN+rVV10 vibrations of the gas in the held film, in VASP, 10 runs (110 atoms): 1,491 to 2,564 s each on 16 vCPUs (AMD EPYC, Intel Xeon).", "a relaxation of the film alone, in VASP, with no result: 652 s on 16 vCPUs (Intel Xeon)."]}